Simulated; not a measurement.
{"formula": "YBe2B4O8(BO3)", "space_group": "Pna2_1", "property": "electric field gradients and quadrupole couplings", "method": {"name": "r²SCAN", "program": "dft", "known_error": "In our tests on 74 crystals, 83 quadrupole couplings of various elements lay typically 10% from the measured ones, and within 25% four times in five, though small ones can be far off."}, "notes": ["The gradients are for atoms at rest. Vzz is the tensor's principal value of largest size. A coupling is the size of eQVzz/h, for the isotope's tabulated quadrupole moment Q (Stone, IAEA, INDC(NDS)-0833, 2021). A site's number counts its element's sites in the structure's order.", "The remaining notes are on the crystal's structure and ground state.", "The gap in r²SCAN is typically 20 to 30% too narrow, by our tests."], "caution": "Some of these results are doubtful; see the notes after them.", "values": {"sites": {"Y": {"Vzz_1e21_V_per_m2": -7.98, "asymmetry": 0.87}, "Be1": {"Vzz_1e21_V_per_m2": 0.094, "asymmetry": 0.58, "isotope": "9Be", "quadrupole_coupling_size_MHz": 0.121, "highest_NQR_line_MHz": 0.064}, "Be2": {"Vzz_1e21_V_per_m2": 0.112, "asymmetry": 0.43, "isotope": "9Be", "quadrupole_coupling_size_MHz": 0.144, "highest_NQR_line_MHz": 0.074}, "B1": {"Vzz_1e21_V_per_m2": 2.55, "asymmetry": 0.37, "Vzz_axis": "at 89° to its shortest bond (to O)", "isotope": "11B", "quadrupole_coupling_size_MHz": 2.5, "highest_NQR_line_MHz": 1.28}, "B2": {"Vzz_1e21_V_per_m2": -0.24, "asymmetry": 0.96, "Vzz_axis": "at 23° to its shortest bond (to O)", "isotope": "11B", "quadrupole_coupling_size_MHz": 0.231, "highest_NQR_line_MHz": 0.132}, "B3": {"Vzz_1e21_V_per_m2": 2.53, "asymmetry": 0.29, "Vzz_axis": "at 89° to its shortest bond (to O)", "isotope": "11B", "quadrupole_coupling_size_MHz": 2.49, "highest_NQR_line_MHz": 1.26}, "B4": {"Vzz_1e21_V_per_m2": 2.7, "asymmetry": 0.41, "Vzz_axis": "at 89° to its shortest bond (to O)", "isotope": "11B", "quadrupole_coupling_size_MHz": 2.65, "highest_NQR_line_MHz": 1.36}, "B5": {"Vzz_1e21_V_per_m2": 2.57, "asymmetry": 0.05, "Vzz_axis": "at 89° to its shortest bond (to O)", "isotope": "11B", "quadrupole_coupling_size_MHz": 2.53, "highest_NQR_line_MHz": 1.26}, "O1": {"Vzz_1e21_V_per_m2": 8.77, "asymmetry": 0.27, "isotope": "17O", "quadrupole_coupling_size_MHz": 5.43, "highest_NQR_line_MHz": 1.61}, "O2": {"Vzz_1e21_V_per_m2": 9.23, "asymmetry": 0.97, "isotope": "17O", "quadrupole_coupling_size_MHz": 5.71, "highest_NQR_line_MHz": 1.52}, "O3": {"Vzz_1e21_V_per_m2": -4.63, "asymmetry": 0.83, "isotope": "17O", "quadrupole_coupling_size_MHz": 2.87, "highest_NQR_line_MHz": 0.78}, "O4": {"Vzz_1e21_V_per_m2": 7.94, "asymmetry": 0.61, "isotope": "17O", "quadrupole_coupling_size_MHz": 4.92, "highest_NQR_line_MHz": 1.39}, "O5": {"Vzz_1e21_V_per_m2": 8.61, "asymmetry": 0.98, "isotope": "17O", "quadrupole_coupling_size_MHz": 5.33, "highest_NQR_line_MHz": 1.41}, "O6": {"Vzz_1e21_V_per_m2": -6.77, "asymmetry": 0.89, "isotope": "17O", "quadrupole_coupling_size_MHz": 4.19, "highest_NQR_line_MHz": 1.13}, "O7": {"Vzz_1e21_V_per_m2": 8.65, "asymmetry": 0.47, "isotope": "17O", "quadrupole_coupling_size_MHz": 5.35, "highest_NQR_line_MHz": 1.54}, "O8": {"Vzz_1e21_V_per_m2": 5.57, "asymmetry": 0.45, "isotope": "17O", "quadrupole_coupling_size_MHz": 3.45, "highest_NQR_line_MHz": 0.997}, "O9": {"Vzz_1e21_V_per_m2": 6.59, "asymmetry": 0.57, "isotope": "17O", "quadrupole_coupling_size_MHz": 4.08, "highest_NQR_line_MHz": 1.16}, "O10": {"Vzz_1e21_V_per_m2": 6.54, "asymmetry": 0.5, "isotope": "17O", "quadrupole_coupling_size_MHz": 4.05, "highest_NQR_line_MHz": 1.16}, "O11": {"Vzz_1e21_V_per_m2": 5.76, "asymmetry": 0.54, "isotope": "17O", "quadrupole_coupling_size_MHz": 3.57, "highest_NQR_line_MHz": 1.02}}}, "structure": {"cell": {"a": 25.601, "b": 4.331, "c": 6.664}, "sites": [["Y", "4a", 0.0805, 0.1363, -0.0005], ["Be", "4a", 0.2067, 0.3364, 0.1381], ["Be", "4a", 0.2092, 0.8339, 0.9144], ["B", "4a", 0.002, 0.4634, 0.4078], ["B", "4a", 0.0566, 0.9754, 0.4282], ["B", "4a", 0.1292, 0.8552, 0.658], ["B", "4a", 0.1303, 0.6268, 0.3273], ["B", "4a", 0.2483, 0.8219, 0.2789], ["O", "4a", 0.0094, 0.78, 0.4399], ["O", "4a", 0.0429, 0.2785, 0.3472], ["O", "4a", 0.0474, 0.6296, 0.9399], ["O", "4a", 0.0827, 0.0083, 0.6217], ["O", "4a", 0.0924, 0.8441, 0.2797], ["O", "4a", 0.146, 0.4211, 0.1882], ["O", "4a", 0.1502, 0.6493, 0.5213], ["O", "4a", 0.1504, 0.9158, 0.8399], ["O", "4a", 0.2166, 0.9711, 0.1437], ["O", "4a", 0.2204, 0.4721, 0.9125], ["O", "4a", 0.248, 0.5069, 0.28]], "relaxed_in": "r²SCAN", "starting_structure": "a measured one from the Crystallography Open Database"}, "ground_state": {"method": "r²SCAN", "program": "dft", "energy_above_hull_meV_per_atom": 0, "magnetic_order": "none"}, "notes_on_the_results": {"notes": ["By Löwdin's projections, B1's p orbital along the axis of Vzz holds 0.52 electrons, and the two across it 0.63 each on average; B4's p orbital along the axis of Vzz holds 0.48 electrons, and the two across it 0.62 each on average; B5's p orbital along the axis of Vzz holds 0.50 electrons, and the two across it 0.62 each on average. These counts move charge from anions to cations, so they compare only between sites with like neighbours, and to about 0.03 electron. In our tests an imbalance of under 0.2 electron followed the gradient poorly.", "Where the asymmetry is near 1, Vzz's sign and axis say little."]}, "run_times": {"this_property": ["r²SCAN single point with electric field gradients (76 atoms, 48 k-points): 40 s on 16 vCPUs (Intel Xeon).", "r²SCAN single point (76 atoms, 48 k-points): 60 s on 16 vCPUs (AMD EPYC).", "Together these used 27 vCPU-minutes."]}}